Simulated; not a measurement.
{"formula": "SrCa2Zn2In2", "space_group": "R-3m", "property": "optical response and colour of a metal", "method": {"name": "r²SCAN", "program": "dft", "known_error": "In our tests on 21 metals, its reflectance near 633 nm missed the measured one by 4 percentage points in the median, but by 19 to 28 in copper, TiN and AuAl₂, and in an earlier test by 38 in VN."}, "notes": ["The spectrum is that of independent particles, without local fields or spin–orbit coupling. The free electrons' damping isn't calculated, but taken as 0.1 eV. The transitions between bands are smeared by 0.1 eV, and their lifetimes, which would smooth peaks and dips, are left out.", "A reflectance is a flat surface's at normal incidence, and the colour is that of its mirror reflection in daylight. They and ε are means over polarisations. The film is free-standing and has that mean ε, and the sunlight is AM1.5G. The sphere is far smaller than the wavelength, and a value for a range is a mean over photon energy.", "The lowest plasmon is taken as the first energy at which ε₁ rises through zero with an ε₂ under 2, or under 5 if that zero is sharp. The strongest peak of energy loss can lie far higher. Over 8 eV ε₁ often grazes zero, so the plasmon can be many eV wide, and another zero could have counted. Its energy hasn't been tested against measurement."], "structure": {"cell": {"a": 4.789, "c": 29.94}, "sites": [["Sr", "3a", 0, 0, 0], ["Ca", "6c", 0, 0, 0.1276], ["Zn", "6c", 0, 0, 0.4084], ["In", "6c", 0, 0, 0.2552]], "relaxed_in": "r²SCAN", "starting_structure": "a calculated one from the Alexandria database"}, "values": {"unscreened_plasma_energy_of_free_electrons_eV": 2.61, "least_unscreened_plasma_energy_over_polarisations_eV": 2.18, "polarisation_of_plasmon_and_onset": "across c", "lowest_plasmon_eV": 10.85, "interband_onset_eV": null, "reflectance_percent": {"450 nm": 48, "550 nm": 60, "633 nm": 62, "650 nm": 61}, "permittivity_at_633_nm": {"ε1": -4.2, "ε2": 26}, "interband_ε2": {"0.5 eV": 22, "0.75 eV": 18, "1 eV": 9.9, "1.25 eV": 17, "1.5 eV": 32, "2 eV": 25, "3 eV": 10, "5 eV": 3.4}, "plasmonic_quality_−ε1/ε2_at_633_nm": 0.16, "colour_CIELAB": {"L*": 82, "a*": -1, "b*": 11, "C*": 11}, "sunlight_absorbed_by_an_opaque_piece_percent": 47, "daylight_through_a_10_nm_film_percent": 26, "width_of_hyperbolic_range_eV": 0.0, "absorption_of_a_small_sphere_in_water_um2_per_um3": {"400 to 700 nm": 20, "700 to 1350 nm": 3.8}, "mean_interband_ε2_from_800_to_2500_nm": 19}, "ground_state": {"method": "r²SCAN", "program": "dft", "energy_above_hull_meV_per_atom": 52, "magnetic_order": "none"}, "notes_on_the_results": {"notes": ["The free electrons' plasma energy is 2.61 eV (2.8 across c and 2.2 along c). The plasmon is given for light polarised across c, where the crystal conducts best. That polarisation's ε₁ first rises through zero at 0.52 eV, but with an ε₂ of 34 that is too damped to count as a plasmon. The lowest zero that is sharp, or has little loss, is the plasmon at 10.85 eV.", "Up to 8 eV, the mean ε₂ of the transitions between bands has a local peak of 33 at 1.5 eV. For light polarised across c, the ε₂ of the transitions between bands is already over 1 at 0.3 eV, the lowest energy that is looked at, so no onset is given. A clear window, in which it stays under 1 just above the plasmon, is looked for only where the plasmon lies under 5 eV.", "At 633 nm, by axis, ε is −8.1 + 25i across c and 3.4 + 29i along c. Depending on the polarisation, it reflects 64% across c and 58% along c, a contrast of 6 points.", "The absorption of a small sphere of it in water has no strong, clear peak between 0.5 and 5 eV, but rises to 142 μm² per μm³ by 5 eV. The sphere's plasmon needs ε₁ near −3.5 and a small ε₂.", "From 3.05 eV to 3.75 eV, ε₁ is negative for one polarisation and positive for another, and that is the widest of several such stretches. But to count as hyperbolic it has to be larger in size than ε₂ in both, and no such range is 0.05 eV wide. Within that stretch it comes nearest at 3.40 eV, where ε is −4.3 + 8.1i across c and 0.94 + 7.0i along c."]}, "run_times": {"this_property": ["r²SCAN single point with independent-particle optics (7 atoms, 392 k-points, 111 bands, k·p interpolation between the k-points): 79 s on 4 vCPUs (AMD EPYC)."]}}